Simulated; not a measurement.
{"formula": "Co2Al5", "space_group": "P6_3/mmc", "property": "relaxed structure and ground state", "method": {"name": "vdW-DF2", "program": "VASP 6.6.1", "in_general": "The crystal is relaxed with density functional theory in VASP, a plane-wave PAW code, using vdW-DF2, a nonlocal van der Waals functional, with spin. DFT starts from a learned potential's guess (PET-MAD or PET-OMat) where that lies near the starting structure, and from the starting structure too where the guess goes far. A few collinear magnetic orders are tried wherever a moment survives, and the relaxation keeps the starting symmetry unless such an order lowers it. All this is at 0 K, for perfectly ordered crystals, without zero-point energy, spin–orbit coupling or a Hubbard U. VASP gives the energies, forces and stresses, and our own optimiser moves the atoms and the cell, with the stress corrected for the finite cutoff."}, "values": {"volume_Å3_per_atom": 14.41, "density_g_per_cm3": 4.16, "formation_energy_eV_per_atom": -0.462, "band_gap_eV": 0.0, "magnetic_order": "none"}, "structure": {"cell": {"a": 7.782, "c": 7.693}, "sites": [["Co", "2c", "1/3", "2/3", 0.25], ["Co", "6h", 0.8703, 0.7406, 0.25], ["Al", "2a", 0, 0, 0], ["Al", "6h", 0.5298, 0.0596, 0.25], ["Al", "12k", 0.1937, 0.3874, 0.0597]], "relaxed_in": "vdW-DF2", "starting_structure": "a measured one from the Crystallography Open Database", "before_relaxation": {"space_group": "P6_3/mmc", "cell": {"a": 7.656, "c": 7.539}, "sites": [["Co", "2c", "1/3", "2/3", 0.25], ["Co", "6h", 0.872, 0.744, 0.25], ["Al", "2a", 0, 0, 0], ["Al", "6h", 0.533, 0.066, 0.25], ["Al", "12k", 0.196, 0.392, 0.061]]}}, "measured": ["Measured at an unlisted temperature: a = 7.656 Å and c = 7.539 Å (Bradley and Cheng, Zeitschrift für Kristallographie, 1938; COD 1010445). Cells that old were often given in kX units, and so may be 0.2% too short. The relaxed volume is 5.4% larger. In the measured cell, the relaxed fractional coordinates put every atom within 0.05 Å of its measured place."], "notes_on_the_results": {"notes": ["Relaxed Co₂Al₅: space group P6_3/mmc, 28 atoms in the primitive cell, 14.41 Å³ per atom, 4.16 g/cm³", "Neighbours: Co1 has 9 Al (6 at 2.38 and 3 at 2.65 Å). Co2 has 10 Al at 2.42 to 2.73 Å and 2 Co at 3.03 Å [icosahedron]. Al1 has 6 Co at 2.60 Å and 6 Al at 2.65 Å [icosahedron]. Al2 has 3 Co (2 at 2.42 and 1 at 2.65 Å) and 8 Al (4 at 2.78 and 4 at 3.02 Å). Al3 has 4 Co (1 at 2.38, 1 at 2.53 and 2 at 2.73 Å) and 8 Al at 2.65 to 3.02 Å.", "Formation energy: −0.462 eV per atom, from ferromagnetic hcp Co (space group P6_3/mmc) and fcc Al (space group Fm-3m).", "Magnetism: no moments. No lower state came from starting with parallel or opposed spins.", "Band gap (vdW-DF2): none, so it is a metal. The density of states at the Fermi level, averaged over about 0.1 eV, is 0.13 per eV per atom."]}, "run_times": {"this_calculation": ["The learned potential PET-OMat, first guess at the structure, which DFT may not use (28 atoms): 12 s on 4 vCPUs (AMD EPYC).", "VASP, vdW-DF2 single point, 9 runs: from 86 s (28 atoms, 4×4×4 k-mesh, light settings) to 11 min (28 atoms, 4×4×4 k-mesh, spin-polarised, light settings) on 32 vCPUs, summing to 50 min.", "The learned potential PET-OMat, finite-difference Hessian to precondition DFT's relaxation (28 atoms): 10 s on 4 vCPUs (Intel Xeon).", "VASP, vdW-DF2 relaxation (28 atoms, 4×4×4 k-mesh, 5 steps): 14 min on 32 vCPUs (AMD EPYC).", "VASP, vdW-DF2 single point with band energies (28 atoms, 5×5×5 k-mesh, bands at 56 k-points): 5.2 min on 32 vCPUs (Intel Xeon).", "Together these used 37 vCPU-hours."]}}